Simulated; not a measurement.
{"material": "ZrO2 with N on 3.12% of the anion sites and Cl on 3.12% of the anion sites, stress-free", "wanted": "its permittivity, stiffness and piezoelectric constants", "series": ["Fluorite oxides with 2 N on anion sites and 2 Cl on anion sites, in a cell of 32 formula units, stress-free: the host changes", "ZrO2 with 2 N on anion sites and 2 X on anion sites, in a cell of 32 formula units, stress-free: the element X changes", "ZrO2 with n N on anion sites and n Cl on anion sites, in a cell of 32 formula units, stress-free: the number n changes"], "method": "Plane-wave PAW DFT in our DFT code, at 0 K, in a neutral periodic cell of 32 formula units, Zr32O60N2Cl2, with a smooth cutoff centred at 570 eV (510 in HSE06). Structures were searched with the learned potential PET-MAD, and relaxed on the forces of r²SCAN+rVV10. Vacancies and guest anions are on the lowest sites that a search of each stress-free phase found. The search for the tetragonal phase leans against forms in which Hf and Zr lose their eighth bond, so such a form can lie lower. The cell's edges are relaxed and its angles held, but for the monoclinic one. Values in r²SCAN, PBEsol, LDA and HSE06 are each relaxed again in that functional, on its own lattice. Gaps are between the last filled and the first empty level on four k-points that include Γ, after a search for lower electronic states. Optical permittivities and Born charges are by perturbation theory, on k-points that our DFT code refines. The ions' harmonic response, the stiffness and the Berry phases are by finite differences on the k-point (¼, ¼, ¼), and in HSE06 on those four points.", "definitions": "Permittivities are relative and at fixed strain, stiffnesses are at fixed field, and piezoelectric constants are the proper ones. All are those of one domain, with no part from moving walls, hopping defects or a change of phase. Axes 1, 2 and 3 are x, y and z, which lie along or near each cell's a, b and c. In the polar phase a is the long axis, and c points along the polarisation as counted from the fluorite structure. The tetragonal phase has a cell like the fluorite's, and its fourfold axis is that of its largest shift, which is usually a. d33f is along c, with the plane across it clamped. A mean is a third of the trace. The effective polar frequency is that at which one vibration with all the Born charges' strength would give the ions' part of the permittivity. The shifts are means along axis 3, for a field or a strain along it, and linearity is tested only there. Coordinations are Hoppe's effective ones.", "known_errors": ["Mean errors of r²SCAN+rVV10 against measurements at room temperature, with marks that were set beforehand: monoclinic and polar fluorites' static permittivity, 17% on 4 values (mark 25%); bulk yttria-stabilised zirconia's static permittivity, 21% on 4 values (mark 20%) and 44% on 1 change with doping, which misses; doped tetragonal and cubic films' static permittivity, 41% on 6 values (mark 25%), which misses; yttria-stabilised zirconia's optical permittivity, 9% on 1 value (mark 10%).", "For HfO2 and its alloys alone, the sizes were off by these amounts: static permittivity −31 to +145% (8 values).", "For ZrO2 and its alloys alone, the sizes were off by these amounts: static permittivity −11 to +27% (6 values); optical permittivity +9% (1 value).", "Laboratories differ by up to about half on these permittivities. Stiffnesses, piezoelectric constants, strained films and uncompensated vacancies weren't checked against measurements.", "Against denser k-meshes, in one or two doped cells, the semilocal permittivities, stiffnesses and e33 moved by 0.2% at most, and the shears' e by under 2%, but the one k-point splits tetragonal HfO2's two equal principal values by up to 6%.", "In 16 polar cells VASP, along our DFT code's patterns of shifts, differed on average by 2.9% in the ions' part of ε33, 3.7% in e33 and 0.6% in C33.", "In 3 doped hafnias, the standard deviation between two or three quasi-random arrangements was 0 to 2% in the monoclinic phase's mean static permittivity, 1 to 5% in the polar one's, 18 to 39% in the tetragonal one's and 7 to 43% in e33.", "In 5 doped zirconias, the standard deviation between two or three quasi-random arrangements was 0 to 1% in the monoclinic phase's mean static permittivity, 1 to 10% in the polar one's, 2 to 7% in the tetragonal one's and 3 to 32% in e33."], "doubts": ["Some of these results are doubtful; see the notes after them."], "phases": {"polar orthorhombic (Pca2₁)": {"mean_static_permittivity": {"r²SCAN+rVV10": 25.8, "r²SCAN": 26.8, "PBEsol": 27.1, "LDA": 25.1, "HSE06": 25.7}, "static_permittivity_11_22_33": {"r²SCAN+rVV10": [22.3, 26.9, 28.2], "r²SCAN": [22.9, 28.1, 29.4], "PBEsol": [23.5, 28.8, 28.8], "LDA": [22.0, 26.7, 26.6], "HSE06": [21.9, 27.0, 28.2]}, "mean_optical_permittivity": {"r²SCAN+rVV10": 5.22, "r²SCAN": 5.19, "PBEsol": 5.7, "LDA": 5.69, "HSE06": 4.83}, "e33_C_per_m2": {"r²SCAN+rVV10": -1.57, "r²SCAN": -1.44, "PBEsol": -1.48, "LDA": -1.68, "HSE06": -1.42}, "e31_C_per_m2": {"r²SCAN+rVV10": -1.72, "r²SCAN": -2.08, "PBEsol": -1.6, "LDA": -1.2, "HSE06": -2.21}, "e32_C_per_m2": {"r²SCAN+rVV10": -1.94, "r²SCAN": -2.0, "PBEsol": -1.82, "LDA": -1.7, "HSE06": -1.94}, "e15_C_per_m2": {"r²SCAN+rVV10": -0.3, "r²SCAN": -0.37, "PBEsol": -0.3, "LDA": -0.22, "HSE06": -0.4}, "e24_C_per_m2": {"r²SCAN+rVV10": 0.63, "r²SCAN": 0.63, "PBEsol": 0.67, "LDA": 0.67, "HSE06": 0.54}, "d33_pm_per_V": {"r²SCAN+rVV10": -2.4, "r²SCAN": -1.7, "PBEsol": -2.3, "LDA": -3.3, "HSE06": -1.6}, "d31_pm_per_V": {"r²SCAN+rVV10": -2.7, "r²SCAN": -4.5, "PBEsol": -2.5, "LDA": -0.8, "HSE06": -5.2}, "d32_pm_per_V": {"r²SCAN+rVV10": -3.5, "r²SCAN": -3.5, "PBEsol": -3.4, "LDA": -3.1, "HSE06": -3.0}, "d15_pm_per_V": {"r²SCAN+rVV10": -3.6, "r²SCAN": -4.7, "PBEsol": -3.8, "LDA": -2.4, "HSE06": -5.3}, "d24_pm_per_V": {"r²SCAN+rVV10": 7.8, "r²SCAN": 7.9, "PBEsol": 8.9, "LDA": 8.3, "HSE06": 6.5}, "d33f_pm_per_V": {"r²SCAN+rVV10": -4.38, "r²SCAN": -3.99, "PBEsol": -4.26, "LDA": -4.68, "HSE06": -3.8}, "C11_C22_C33_GPa": {"r²SCAN+rVV10": [363, 363, 359], "r²SCAN": [337, 360, 362], "PBEsol": [354, 352, 349], "LDA": [391, 371, 360], "HSE06": [331, 374, 376]}, "C23_C13_C12_GPa": {"r²SCAN+rVV10": [121, 101, 140], "r²SCAN": [119, 91, 127], "PBEsol": [121, 103, 140], "LDA": [129, 120, 161], "HSE06": [121, 86, 123]}, "C44_C55_C66_GPa": {"r²SCAN+rVV10": [81, 84, 117], "r²SCAN": [80, 77, 112], "PBEsol": [76, 80, 112], "LDA": [81, 89, 122], "HSE06": [83, 76, 113]}, "Hill_bulk_and_shear_moduli_GPa": {"r²SCAN+rVV10": [201, 103], "r²SCAN": [192, 100], "PBEsol": [198, 98], "LDA": [215, 104], "HSE06": [193, 102]}, "gap_eV": {"r²SCAN+rVV10": 3.92, "r²SCAN": 3.94, "PBEsol": 3.44, "LDA": 3.42, "HSE06": 4.95}, "lattice_constants_A": {"r²SCAN+rVV10": [5.303, 5.097, 5.113], "r²SCAN": [5.32, 5.108, 5.129], "PBEsol": [5.287, 5.085, 5.099], "LDA": [5.244, 5.051, 5.058], "HSE06": [5.301, 5.094, 5.114]}, "what_explains_them_in_r²SCAN+rVV10": {"volume_per_cation_site_A3": 34.56, "density_g_per_cm3": 5.974, "by_element": {"Zr": {"coordination": 6.6, "bond_A": 2.154, "bader_charge_e": 2.67, "mean_born_charge_e": 5.35, "shift_against_O_pm_per_MV_per_cm": 0.97, "shift_against_O_pm_per_percent_of_strain": -1.16}, "O": {"coordination": 3.4, "bond_A": 2.152, "bader_charge_e": -1.34, "mean_born_charge_e": -2.7}, "N": {"coordination": 3.8, "bond_A": 2.119, "bader_charge_e": -1.66, "mean_born_charge_e": -3.28, "shift_against_O_pm_per_MV_per_cm": 0.58, "shift_against_O_pm_per_percent_of_strain": -0.77}, "Cl": {"coordination": 3.1, "bond_A": 2.506, "bader_charge_e": -0.7, "mean_born_charge_e": -1.2, "shift_against_O_pm_per_MV_per_cm": -0.57, "shift_against_O_pm_per_percent_of_strain": 1.38}}, "largest_shear_stress_that_the_held_shape_leaves_GPa": 2.6, "anions'_mean_polar_shift_A": 0.303, "vacancies'_and_guest_anions'_sites": [{"what": "N", "bonded_sites": ["Zr", "Zr", "Zr", "Zr"]}, {"what": "Cl", "bonded_sites": ["Zr", "Zr", "Zr"]}, {"what": "N", "bonded_sites": ["Zr", "Zr", "Zr", "Zr"]}, {"what": "Cl", "bonded_sites": ["Zr", "Zr", "Zr"]}], "effective_polar_frequency_per_cm": 299, "ions'_part_of_the_permittivity_33": {"linear": 23.1, "between fields of ±1 MV/cm": 23.1}, "with_the_ions_clamped": {"e33_C_per_m2": 0.61, "C33_GPa": 409}, "ions'_part_of_e33_C_per_m2": {"linear": -2.18, "between strains of ±0.5%": -2.18}}}, "tetragonal (P4₂/nmc)": {"mean_static_permittivity": {"r²SCAN+rVV10": 98.0, "r²SCAN": 63.1, "PBEsol": 86.6, "LDA": 50.7, "HSE06": 42.0}, "static_permittivity's_principal_values": {"r²SCAN+rVV10": [20.6, 52.1, 221.3], "r²SCAN": [20.8, 49.2, 119.5], "PBEsol": [22.3, 61.4, 176.1], "LDA": [21.5, 53.2, 77.4], "HSE06": [20.7, 40.4, 64.9]}, "mean_optical_permittivity": {"r²SCAN+rVV10": 5.18, "r²SCAN": 5.15, "PBEsol": 5.67, "LDA": 5.68, "HSE06": 4.78}, "Hill_bulk_and_shear_moduli_GPa": {"r²SCAN+rVV10": [174, 43]}, "gap_eV": {"r²SCAN+rVV10": 4.03, "r²SCAN": 4.03, "PBEsol": 3.5, "LDA": 3.5, "HSE06": 5.09}, "lattice_constants_A": {"r²SCAN+rVV10": [5.275, 5.127, 5.14], "r²SCAN": [5.306, 5.142, 5.151], "PBEsol": [5.254, 5.115, 5.128], "LDA": [5.186, 5.077, 5.091], "HSE06": [5.293, 5.129, 5.139]}, "share_of_Hf_and_Zr_with_eight_bonds_of_those_that_vacancies_allow": {"r²SCAN+rVV10": 0.59, "r²SCAN": 0.5, "PBEsol": 0.59, "LDA": 0.66, "HSE06": 0.31}, "what_explains_them_in_r²SCAN+rVV10": {"volume_per_cation_site_A3": 34.76, "density_g_per_cm3": 5.939, "by_element": {"Zr": {"coordination": 6.2, "bond_A": 2.143, "bader_charge_e": 2.67, "mean_born_charge_e": 5.38, "shift_against_O_pm_per_MV_per_cm": 3.89}, "O": {"coordination": 3.2, "bond_A": 2.144, "bader_charge_e": -1.34, "mean_born_charge_e": -2.71}, "Cl": {"coordination": 3.8, "bond_A": 2.642, "bader_charge_e": -0.69, "mean_born_charge_e": -1.23, "shift_against_O_pm_per_MV_per_cm": 0.74}, "N": {"coordination": 3.8, "bond_A": 2.12, "bader_charge_e": -1.69, "mean_born_charge_e": -3.35, "shift_against_O_pm_per_MV_per_cm": 4.54}}, "largest_shear_stress_that_the_held_shape_leaves_GPa": 1.0, "anions'_mean_tetragonal_shift_along_a_b_c_A": [0.33, 0.02, 0.01], "vacancies'_and_guest_anions'_sites": [{"what": "Cl", "bonded_sites": ["Zr", "Zr", "Zr", "Zr"]}, {"what": "Cl", "bonded_sites": ["Zr", "Zr", "Zr", "Zr"]}, {"what": "N", "bonded_sites": ["Zr", "Zr", "Zr", "Zr"]}, {"what": "N", "bonded_sites": ["Zr", "Zr", "Zr", "Zr"]}], "effective_polar_frequency_per_cm": 141, "ions'_part_of_the_permittivity_33": {"linear": 143.7, "between fields of ±1 MV/cm": 81.7}}}, "monoclinic (P2₁/c)": {"mean_static_permittivity": {"r²SCAN+rVV10": 20.4, "r²SCAN": 20.8, "PBEsol": 21.3, "LDA": 20.0, "HSE06": 20.0}, "static_permittivity's_principal_values": {"r²SCAN+rVV10": [17.0, 21.3, 22.9], "r²SCAN": [17.4, 21.7, 23.4], "PBEsol": [17.7, 22.1, 24.1], "LDA": [16.6, 20.8, 22.6], "HSE06": [17.0, 20.5, 22.4]}, "mean_optical_permittivity": {"r²SCAN+rVV10": 5.05, "r²SCAN": 5.0, "PBEsol": 5.48, "LDA": 5.49, "HSE06": 4.65}, "Hill_bulk_and_shear_moduli_GPa": {"r²SCAN+rVV10": [162, 91]}, "gap_eV": {"r²SCAN+rVV10": 3.92, "r²SCAN": 3.96, "PBEsol": 3.43, "LDA": 3.39, "HSE06": 5.02}, "lattice_constants_A": {"r²SCAN+rVV10": [5.287, 5.165, 5.276], "r²SCAN": [5.327, 5.191, 5.274], "PBEsol": [5.291, 5.163, 5.256], "LDA": [5.234, 5.119, 5.225], "HSE06": [5.327, 5.189, 5.246]}, "what_explains_them_in_r²SCAN+rVV10": {"angles_deg": [90.0, 90.0, 98.9], "volume_per_cation_site_A3": 35.58, "density_g_per_cm3": 5.801, "by_element": {"Zr": {"coordination": 6.6, "bond_A": 2.148, "bader_charge_e": 2.66, "mean_born_charge_e": 5.28, "shift_against_O_pm_per_MV_per_cm": 0.6}, "O": {"coordination": 3.4, "bond_A": 2.149, "bader_charge_e": -1.34, "mean_born_charge_e": -2.66}, "N": {"coordination": 3.8, "bond_A": 2.105, "bader_charge_e": -1.67, "mean_born_charge_e": -3.33, "shift_against_O_pm_per_MV_per_cm": 0.18}, "Cl": {"coordination": 3.0, "bond_A": 2.529, "bader_charge_e": -0.7, "mean_born_charge_e": -1.27, "shift_against_O_pm_per_MV_per_cm": 0.14}}, "largest_shear_stress_that_the_held_shape_leaves_GPa": 2.5, "vacancies'_and_guest_anions'_sites": [{"what": "N", "bonded_sites": ["Zr", "Zr", "Zr", "Zr"]}, {"what": "Cl", "bonded_sites": ["Zr", "Zr", "Zr"]}, {"what": "Cl", "bonded_sites": ["Zr", "Zr", "Zr"]}, {"what": "N", "bonded_sites": ["Zr", "Zr", "Zr", "Zr"]}], "effective_polar_frequency_per_cm": 341, "ions'_part_of_the_permittivity_33": {"linear": 16.3, "between fields of ±1 MV/cm": 16.3}}}}, "changes": {"from": "ZrO2, stress-free", "the polar phase's mean static permittivity": {"r²SCAN+rVV10": 0.8, "r²SCAN": 1.0, "PBEsol": 0.7, "LDA": 0.6, "HSE06": 0.9, "methods_agree_on_the_sign": "yes"}, "the polar phase's e33, in C/m²": {"r²SCAN+rVV10": 0.09, "r²SCAN": 0.04, "PBEsol": 0.08, "LDA": 0.1, "HSE06": -0.01, "methods_agree_on_the_sign": "too close to tell"}, "the polar phase's d33 with its plane clamped, in pm/V": {"r²SCAN+rVV10": 0.05, "r²SCAN": -0.09, "PBEsol": 0.03, "LDA": 0.08, "HSE06": -0.24, "methods_agree_on_the_sign": "no"}, "the tetragonal phase's mean static permittivity": {"r²SCAN+rVV10": 49.3, "r²SCAN": 6.3, "PBEsol": 35.1, "LDA": 10.5, "HSE06": -10.3, "methods_agree_on_the_sign": "no"}, "the monoclinic phase's mean static permittivity": {"r²SCAN+rVV10": 0.6, "r²SCAN": 0.7, "PBEsol": 0.7, "LDA": 0.5, "HSE06": 0.8, "methods_agree_on_the_sign": "yes"}}, "r²SCAN+rVV10_structure_of_the_polar_phase": {"cell_A": [[10.607, 0.0, 0.0], [0.0, 10.194, 0.0], [0.0, 0.0, 10.226]], "fractional_positions": {"Zr": "0.9807 0.9939 0.9973; 0.9821 0.9905 0.4997; 0.0132 0.7611 0.7504; 0.0086 0.7544 0.2447; 0.9862 0.4923 0.9968; 0.9922 0.4919 0.4983; 0.0175 0.2578 0.7493; 0.0200 0.2574 0.2471; 0.7624 0.9941 0.7499; 0.7644 0.9976 0.2499; 0.7335 0.7644 0.0031; 0.7352 0.7564 0.4980; 0.7666 0.4945 0.7482; 0.7699 0.4985 0.2466; 0.7356 0.2645 0.0001; 0.7560 0.2706 0.4934; 0.4811 0.9966 0.0024; 0.4676 0.9419 0.5044; 0.5185 0.7560 0.7602; 0.5116 0.7572 0.2481; 0.4856 0.4963 0.0029; 0.4850 0.4906 0.5049; 0.5130 0.2673 0.7683; 0.5352 0.2963 0.2417; 0.2629 0.9901 0.7519; 0.2471 0.9737 0.2457; 0.2355 0.7551 0.9966; 0.2279 0.7514 0.4994; 0.2644 0.4908 0.7489; 0.2675 0.4889 0.2528; 0.2356 0.2566 0.0008; 0.2372 0.2510 0.5001", "O": "0.8638 0.8590 0.8741; 0.8808 0.8573 0.6240; 0.8610 0.8602 0.3740; 0.8816 0.8618 0.1244; 0.9336 0.5924 0.8193; 0.8158 0.5879 0.5667; 0.9354 0.5938 0.3256; 0.8238 0.6013 0.0717; 0.8659 0.3586 0.8706; 0.8916 0.3600 0.6218; 0.8774 0.3601 0.3696; 0.8905 0.3602 0.1218; 0.9317 0.0916 0.8184; 0.8151 0.0942 0.5683; 0.9355 0.0924 0.3208; 0.8170 0.0937 0.0691; 0.6160 0.8985 0.8778; 0.6301 0.8879 0.6293; 0.6145 0.8881 0.3789; 0.6319 0.8995 0.1277; 0.6853 0.6612 0.8207; 0.5642 0.6601 0.5694; 0.6853 0.6648 0.3136; 0.5633 0.6705 0.0602; 0.6172 0.4015 0.8741; 0.6386 0.3888 0.6272; 0.6310 0.4078 0.3822; 0.6824 0.1633 0.8135; 0.6944 0.1741 0.3097; 0.5662 0.1700 0.0547; 0.3671 0.8585 0.8763; 0.3715 0.8342 0.6367; 0.3780 0.8538 0.1215; 0.4324 0.5889 0.8168; 0.3132 0.5816 0.5636; 0.4397 0.5808 0.3142; 0.3167 0.5912 0.0717; 0.3654 0.3591 0.8794; 0.3862 0.3545 0.6318; 0.3726 0.3529 0.3788; 0.3841 0.3572 0.1255; 0.4312 0.0923 0.8182; 0.3147 0.0760 0.5665; 0.3080 0.0847 0.0601; 0.1146 0.8942 0.8728; 0.1293 0.8936 0.6227; 0.1054 0.8852 0.3714; 0.1271 0.8875 0.1187; 0.1834 0.6595 0.8179; 0.0627 0.6566 0.5757; 0.1775 0.6510 0.3201; 0.0683 0.6570 0.0685; 0.1163 0.3930 0.8734; 0.1382 0.3892 0.6236; 0.1217 0.3870 0.3751; 0.1378 0.3916 0.1247; 0.1827 0.1601 0.8172; 0.0668 0.1583 0.5690; 0.1872 0.1515 0.3207; 0.0668 0.1580 0.0696", "N": "0.6389 0.4083 0.1208; 0.3582 0.8443 0.3734", "Cl": "0.5528 0.1615 0.5459; 0.4525 0.0773 0.2885"}}, "notes_on_the_results": {"doubts": ["In every method the tetragonal cell has distorted with the cell's own period, and only 31 to 66% of the Hf and Zr that could have eight bonds keep them. That can halve its permittivity.", "The tetragonal phase's ions don't respond linearly to fields of ±1 MV/cm in r²SCAN+rVV10, so its linear values may hold only for much smaller ones.", "The methods disagree widely on the tetragonal phase's mean static permittivity: from 42.0 to 98.0."]}, "run_times": ["one phase's search with PET-MAD, and its r²SCAN+rVV10 relaxations in our DFT code, 6 runs (96 atoms): 680 to 6,650 s each on 8 vCPUs (AMD EPYC, Intel Xeon).", "r²SCAN+rVV10 relaxations and responses to fields and strains, for 3 phases, in our DFT code (96 atoms): 2,600 s on 16 vCPUs (AMD EPYC).", "the phases relaxed again in r²SCAN, in our DFT code, with steps from PET-MAD (96 atoms): 354 s on 8 vCPUs (Intel Xeon).", "r²SCAN relaxations and responses to fields and strains, for 3 phases, in our DFT code (96 atoms): 1,589 s on 16 vCPUs (AMD EPYC).", "the phases relaxed again in PBEsol, in our DFT code, with steps from PET-MAD (96 atoms): 112 s on 8 vCPUs (AMD EPYC).", "PBEsol relaxations and responses to fields and strains, for 3 phases, in our DFT code (96 atoms): 3,114 s on 16 vCPUs (Intel Xeon Platinum 8259CL).", "the phases relaxed again in LDA, in our DFT code, with steps from PET-MAD (96 atoms): 315 s on 8 vCPUs (Intel Xeon).", "LDA relaxations and responses to fields and strains, for 3 phases, in our DFT code (96 atoms): 1,900 s on 16 vCPUs (Intel Xeon).", "HSE06 relaxations and responses to fields and strains, for 3 phases, in our DFT code (96 atoms): 379 s on one H100."]}